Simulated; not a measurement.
{"formula": "BaCd2CoF8", "space_group": "P2/m", "property": "band gap", "method": {"name": "HSE06, without phonons or spin–orbit coupling", "program": "dft", "known_error": "In our tests on 44 magnetic insulators of 3d metals, HSE06 missed the measured gap, mostly an edge of absorption, by 0.7 eV on average, and was usually too wide."}, "notes": ["The least direct gap is taken within one spin.", "Excitations within a partly filled d shell can absorb light far below this gap.", "Coordinates of k are in the reciprocal axes of the conventional cell.", "The remaining notes are on the crystal's structure and ground state.", "r²SCAN+U can choose the wrong magnetic order, or give one to a crystal that really has none."], "caution": "The crystal's structure or ground state is in some doubt; see the notes after the results.", "structure": {"cell": {"a": 4.598, "b": 7.321, "c": 5.335, "beta": 90.71}, "sites": [["Ba", "1a", 0, 0, 0], ["Cd", "2l", 0.5, 0.2688, 0.5], ["Co", "1b", 0, 0.5, 0], ["F", "2m", 0.4614, 0, 0.7323], ["F", "2n", 0.3518, 0.5, 0.7512], ["F", "4o", 0.1241, 0.2944, 0.2417]], "relaxed_in": "r²SCAN+U (U = 2.3 eV on Co)", "starting_structure": "a calculated one from the Alexandria database"}, "values": {"band_gap_eV": 3.6, "gap_type": "between opposite spins", "valence_top_at": "zone-boundary point k = (0, 0.5, 0.5)", "conduction_bottom_at": "Γ", "least_direct_gap_eV": 3.8, "least_direct_gap_at": "Γ", "sizes_of_the_largest_moments_within_atomic_spheres_μB": {"Co": 2.67}}, "ground_state": {"method": "r²SCAN+U", "program": "dft", "energy_above_hull_meV_per_atom": 94, "band_gap_eV": 2.71, "magnetic_order": "ferromagnetic", "kind_of_order_is_decided_in_this_method": false}, "notes_on_the_results": {"notes": ["The valence top is in the minority spin, and the conduction bottom in the other.", "The remaining notes are on the crystal's structure and ground state.", "The magnetic order is undecided, since the lowest states are too close to rank with confidence.", "The gap depends on the order: in r²SCAN+U and on the same k-points, another state, with opposed spins and no net moment, has a gap that is 0.09 eV wider."]}, "run_times": {"this_property": ["HSE06 single point with band energies (12 atoms, 40 k-points, bands at 6 k-points, spin-polarised): 60 s on 16 vCPUs (Intel Xeon)."]}}